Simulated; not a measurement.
{"formula": "YPtZnGe2", "space_group": "I-4m2", "property": "relaxed structure and formation energy", "method": {"name": "r²SCAN", "program": "our DFT code", "known_error": "On alloys and other crystals with few anions or none in our tests, it missed measured formation enthalpies by 0.05 eV per atom and volumes by 1.5% on average. Its competing phases and elements may have used any of our builds. Put on one zero, their energies agreed within 0.13 meV per atom in nine of ten, but about one magnetic run in fifty ended in another state."}, "notes": ["A learned potential took the relaxation's first steps, and DFT finished it. No distortion of lower symmetry was looked for, except any that an order of spins or orbitals brings, so the crystal may be unstable against one.", "The values with spin–orbit coupling rest on a further run, with no atom moved. All the others leave it out. In our tests on six compounds, our DFT code and VASP differed by 0.01 eV per atom on average in the coupling's effect on the formation energy.", "The hull is built from a list of measured and predicted phases of these elements, in the same method. Most of those were relaxed by a learned potential and then loosely by DFT, which in a few left the potential's cell as it was.", "In our tests the cohesive energies of 22 transition metals missed by 0.4 eV per atom on average, and a compound carries its elements' errors in proportion.", "The states at the Fermi level are averaged over about 0.1 eV.", "The formation energy is relative to hcp Y (ferromagnetic in r²SCAN, unlike the real metal; the moments lower that metal by about 40 meV per Y atom), fcc Pt, hcp Zn and diamond Ge.", "Our list of phases has no other structure of this formula, so none was compared."], "values": {"formation_energy_eV_per_atom": -0.72, "energy_above_hull_meV_per_atom": 49, "cohesive_energy_eV_per_atom": 4.53, "band_gap_eV": 0.0, "states_at_fermi_level_per_eV_per_atom": 0.2, "unenhanced_sommerfeld_coefficient_mJ_per_K2_per_mol_of_atoms": 0.47, "density_g_per_cm3": 9.14, "volume_Å3_per_atom": 17.97, "magnetic_order": "none", "formation_energy_with_spin_orbit_eV_per_atom": -0.707, "band_gap_with_spin_orbit_eV": 0.0, "states_at_fermi_level_with_spin_orbit_per_eV_per_atom": 0.2, "dimensions_of_bonding": 3, "is_polar": false, "nearest_neighbours_Å": {"Ge–Ge": 2.42, "Pt–Ge": 2.52, "Zn–Ge": 2.52, "Y–Ge": 3.14}, "neighbours": {"Y": "8 Ge at 3.14 Å, 4 Pt at 3.37 Å and 4 Zn at 3.37 Å", "Pt": "4 Ge at 2.52 Å, 4 Zn at 2.90 Å and 4 Y at 3.37 Å", "Zn": "4 Ge at 2.52 Å, 4 Pt at 2.90 Å and 4 Y at 3.37 Å", "Ge": "1 Ge at 2.42 Å, 2 Pt at 2.52 Å, 2 Zn at 2.52 Å and 4 Y at 3.14 Å"}, "lowest_mixture_of_other_formulas": [{"formula": "YPtGe2", "space_group": "Immm", "share_of_atoms": 0.612, "formation_energy_eV_per_atom": -0.937, "structure_is_from": "the Materials Project"}, {"formula": "PtZn3", "space_group": "I4/mmm", "share_of_atoms": 0.188, "formation_energy_eV_per_atom": -0.441, "structure_is_from": "the Materials Project"}, {"formula": "Y4Zn5Ge6", "space_group": "Cmc2_1", "share_of_atoms": 0.176, "formation_energy_eV_per_atom": -0.639, "structure_is_from": "the Materials Project"}, {"formula": "Ge", "share_of_atoms": 0.024}], "energy_above_that_mixture_meV_per_atom": 49}, "structure": {"cell": {"a": 4.102, "c": 10.68}, "sites": [["Y", "2a", 0, 0, 0], ["Pt", "2c", 0, 0.5, 0.25], ["Zn", "2d", 0, 0.5, 0.75], ["Ge", "4e", 0, 0, 0.3866]], "relaxed_in": "r²SCAN", "before_relaxation": {"source": "a guess, made by putting other elements into a known structure and scaling its cell", "space_group": "I-4m2", "cell": {"a": 4.175, "c": 10.446}, "sites": [["Y", "2a", 0, 0, 0], ["Pt", "2c", 0, 0.5, 0.25], ["Zn", "2d", 0, 0.5, 0.75], ["Ge", "4e", 0, 0, 0.3816]]}}, "notes_on_the_results": {"notes": ["No lower state came from starting with parallel spins."]}, "run_times": {"relaxation_and_ground_state": ["The learned potential PET-MAD, first guess at the structure, which DFT may not use (5 atoms): 16 s on 4 vCPUs (AMD EPYC).", "Our DFT code, r²SCAN single point, 5 runs (5 atoms): from 7 s (400 k-points, light settings) to 15 s (972 k-points) on 4 vCPUs (AMD EPYC), summing to 56 s.", "Our DFT code, r²SCAN relaxation (5 atoms, 400 k-points, 5 steps): 12 s on 4 vCPUs (AMD EPYC).", "Our DFT code, r²SCAN single point with band energies (5 atoms, 512 k-points, bands at 210 k-points): 17 s on 4 vCPUs (AMD EPYC).", "Our DFT code, r²SCAN single point with density of states (5 atoms, 243 k-points, 1,944-point k-mesh for the density of states): 13 s on 4 vCPUs (AMD EPYC).", "Our DFT code, r²SCAN+SOC single point with density of states (5 atoms, 243 k-points, 1,944-point k-mesh for the density of states): 15 s on 16 vCPUs (AMD EPYC).", "Together these used 12 vCPU-minutes."]}}